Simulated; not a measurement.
{"formula": "PtO2", "space_group": "P-3m1", "property": "electric field gradients and quadrupole couplings", "method": {"name": "r²SCAN+rVV10", "program": "dft", "known_error": "In our tests on 74 crystals, 83 quadrupole couplings of various elements lay typically 10% from the measured ones, and within 25% four times in five, though small ones can be far off."}, "notes": ["The gradients are for atoms at rest. Vzz is the tensor's principal value of largest size. A coupling is the size of eQVzz/h, for the isotope's tabulated quadrupole moment Q (Stone, IAEA, INDC(NDS)-0833, 2021).", "Spin–orbit coupling is left out, which can move the gradients at and beside Pt. In our tests it moved some heavy elements' by next to nothing, and Bi's in Bi₂Se₃ by over half.", "The remaining notes are on the crystal's structure and ground state.", "A real form can lie above another if it is made at high pressure or temperature. DFT can also misrank two forms, as r²SCAN puts rutile above anatase, and hcp Co above bcc.", "In our tests on compounds of Rh, Ir, Pd, Pt or Au with oxygen or a halogen, the gap in r²SCAN+rVV10 was typically 30 to 50% narrower than HSE06's, which may itself be too wide."], "structure": {"cell": {"a": 3.122, "c": 4.024}, "sites": [["Pt", "1a", 0, 0, 0], ["O", "2d", "1/3", "2/3", 0.2308]], "relaxed_in": "r²SCAN+rVV10", "starting_structure": "a calculated one from the Materials Project"}, "values": {"sites": {"Pt": {"Vzz_1e21_V_per_m2": null}, "O": {"Vzz_1e21_V_per_m2": -8.26, "asymmetry": 0.0, "Vzz_axis": "along c", "isotope": "17O", "quadrupole_coupling_size_MHz": 5.11, "highest_NQR_line_MHz": 1.53}}}, "ground_state": {"method": "r²SCAN+rVV10", "program": "dft", "energy_above_hull_meV_per_atom": 69, "magnetic_order": "none"}, "notes_on_the_results": {"notes": ["In 10²¹ V/m², Vzz comes out as −0.97 (asymmetry 0.00) at Pt. That isn't given as a value, since it's what is left of large parts that cancel, on which our codes have disagreed.", "By Löwdin's projections, O's p orbital along the axis of Vzz holds 1.73 electrons, and the two across it 1.54 each on average. These counts move charge from anions to cations, so they compare only between sites with like neighbours, and to about 0.03 electron. In our tests an imbalance of under 0.2 electron followed the gradient poorly.", "The remaining notes are on the crystal's structure and ground state.", "The crystal lies 69 meV per atom above another structure of this formula, a measured one (COD 1530633) in space group Pnnm."]}, "run_times": {"this_property": ["r²SCAN+rVV10 single point with electric field gradients (3 atoms, 1,152 k-points): 5 s on 4 vCPUs (AMD EPYC).", "r²SCAN+rVV10 single point (3 atoms, 1,152 k-points): 3 s on 4 vCPUs (AMD EPYC).", "Together these used 32 vCPU-seconds."]}}